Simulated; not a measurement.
{"formula": "Zn2GaSbO6", "space_group": "R3", "property": "Mössbauer parameters", "of": {"nucleus": "121Sb"}, "method": {"name": "r²SCAN", "program": "dft", "known_error": "In our tests its isomer shifts missed 16 measured ones by 0.5 mm/s on average, and its quadrupole couplings missed 83 measured ones of various elements, three of them Sb's, by 10% in the median."}, "notes": ["The parameters are for atoms at rest. Velocities are for the γ ray of 37.13 keV. The coupling is eQVzz, for the ground level's tabulated quadrupole moment Q of −543 mb (Stone, IAEA, INDC(NDS)-0833, 2021).", "The isomer shift is against InSb, from the density at the nucleus by a straight line that is fitted to the measured shifts of 16 sites. In our tests that line put InSb itself at +0.47 mm/s, and not at zero. How well it ranks similar crystals hasn't been tested.", "Spin–orbit coupling is left out, which can move the gradients at and beside Sb. In our tests it moved some heavy elements' by next to nothing, and Bi's in Bi₂Se₃ by over half.", "The remaining notes are on the crystal's structure and ground state.", "The gap of an oxide of Zn, Cd, In or tetravalent Sn in r²SCAN is often half the real one."], "structure": {"cell": {"a": 5.153, "c": 13.606}, "sites": [["Zn", "3a", 0, 0, 0], ["Zn", "3a", 0, 0, 0.4988], ["Ga", "3a", 0, 0, 0.2207], ["Sb", "3a", 0, 0, 0.7173], ["O", "9b", 0.0441, 0.3502, 0.7903], ["O", "9b", 0.0438, 0.6926, 0.2902]], "relaxed_in": "r²SCAN", "starting_structure": "a calculated one from the Alexandria database"}, "values": {"sites": {"Sb": {"isomer_shift_mm_per_s": 7.91, "quadrupole_coupling_mm_per_s": -0.21, "Vzz_1e21_V_per_m2": 0.49, "asymmetry": 0, "Vzz_axis": "along c"}}}, "ground_state": {"method": "r²SCAN", "program": "dft", "energy_above_hull_meV_per_atom": 42, "magnetic_order": "none"}, "notes_on_the_results": {"notes": ["By Löwdin's projections, Sb's valence shell holds 1.00 s and 1.81 p electrons, of which the p orbital along the axis of Vzz holds 0.61 electrons, and the two across it 0.60 each on average. These counts move charge from anions to cations, so they compare only between sites with like neighbours, and to about 0.03 electron. In our tests an imbalance of under 0.2 electron followed the gradient poorly. In a few test crystals an s electron was worth about −19 mm/s of shift, and a p electron +1."]}, "run_times": {"this_property": ["r²SCAN single point with electric field gradients (10 atoms, 7×7×7 k-mesh): 16 s on 4 vCPUs (AMD EPYC).", "r²SCAN single point (10 atoms, 7×7×7 k-mesh): 18 s on 4 vCPUs (AMD EPYC).", "Together these used 2.3 vCPU-minutes."]}}